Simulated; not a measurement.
{"formula": "Nb2Ru2Zn", "space_group": "Cmcm", "property": "relaxed structure and formation energy", "method": {"name": "r²SCAN", "program": "dft", "known_error": "On alloys and other crystals with few anions or none in our tests, it missed measured formation enthalpies by 0.05 eV per atom and volumes by 1.5% on average. Its competing phases and elements may have used any of our builds. Put on one zero, their energies agreed within 0.13 meV per atom in nine of ten, but about one magnetic run in fifty ended in another state."}, "notes": ["A learned potential took the relaxation's first steps, and DFT finished it. No distortion of lower symmetry was looked for, except any that an order of spins or orbitals brings, so the crystal may be unstable against one.", "The hull is built from a list of measured and predicted phases of these elements, in the same method. Most of those were relaxed by a learned potential and then loosely by DFT, which in a few left the potential's cell as it was.", "In our tests the cohesive energies of 22 transition metals missed by 0.4 eV per atom on average, and a compound carries its elements' errors in proportion.", "The states at the Fermi level are averaged over about 0.1 eV.", "A label such as Nb1 counts that element's sites, in the structure's order.", "The formation energy is relative to bcc Nb, hcp Ru and hcp Zn.", "Our list of phases has no other structure of this formula, so none was compared."], "structure": {"cell": {"a": 3.199, "b": 21.944, "c": 4.353}, "sites": [["Nb", "4c", 0, 0.0545, 0.25], ["Nb", "4c", 0, 0.2445, 0.25], ["Ru", "4c", 0, 0.4539, 0.25], ["Ru", "4c", 0, 0.6474, 0.25], ["Zn", "4c", 0, 0.8523, 0.25]], "relaxed_in": "r²SCAN", "before_relaxation": {"source": "a calculated one from the Alexandria database", "space_group": "Cmcm", "cell": {"a": 3.211, "b": 22.193, "c": 4.401}, "sites": [["Nb", "4c", 0, 0.0544, 0.25], ["Nb", "4c", 0, 0.2457, 0.25], ["Ru", "4c", 0, 0.4542, 0.25], ["Ru", "4c", 0, 0.6476, 0.25], ["Zn", "4c", 0, 0.8526, 0.25]]}}, "values": {"formation_energy_eV_per_atom": -0.249, "energy_above_hull_meV_per_atom": 83, "cohesive_energy_eV_per_atom": 5.63, "band_gap_eV": 0.0, "states_at_fermi_level_per_eV_per_atom": 0.64, "unenhanced_sommerfeld_coefficient_mJ_per_K2_per_mol_of_atoms": 1.51, "density_g_per_cm3": 9.85, "volume_Å3_per_atom": 15.28, "magnetic_order": "none", "dimensions_of_bonding": 3, "is_polar": false, "nearest_neighbours_Å": {"Nb–Ru": 2.59, "Ru–Zn": 2.7}, "neighbours": {"Nb1": "8 Ru (2 at 2.59, 4 at 2.71 and 2 at 2.73 Å), 2 Zn at 2.99 Å and 4 Nb (2 at 3.20 and 2 at 3.24 Å)", "Nb2": "4 Ru (2 at 2.66 and 2 at 3.22 Å), 6 Nb (4 at 2.71 and 2 at 3.20 Å) and 4 Zn (2 at 2.86 and 2 at 3.04 Å)", "Ru1": "6 Nb (4 at 2.71 and 2 at 2.73 Å), 2 Zn at 2.74 Å and 6 Ru (2 at 2.97, 2 at 3.11 and 2 at 3.20 Å)", "Ru2": "6 Nb (2 at 2.59, 2 at 2.66 and 2 at 3.22 Å), 4 Zn at 2.70 Å and 4 Ru (2 at 3.11 and 2 at 3.20 Å)", "Zn": "6 Ru (4 at 2.70 and 2 at 2.74 Å), 6 Nb (2 at 2.86, 2 at 2.99 and 2 at 3.04 Å) and 2 Zn at 3.20 Å"}, "lowest_mixture_of_other_formulas": [{"formula": "Nb3Ru4Zn", "space_group": "I4/mmm", "share_of_atoms": 0.758, "formation_energy_eV_per_atom": -0.362, "structure_is_by_analogy": true}, {"formula": "NbZn2", "space_group": "P6_3/mmc", "share_of_atoms": 0.158, "formation_energy_eV_per_atom": -0.232, "structure_is_from": "the Materials Project"}, {"formula": "Nb3Ru", "space_group": "P4/mmm", "share_of_atoms": 0.084, "formation_energy_eV_per_atom": -0.247, "structure_is_from": "OQMD"}], "energy_above_that_mixture_meV_per_atom": 83}, "notes_on_the_results": {"notes": ["No lower state came from starting with parallel or opposed spins."]}, "run_times": {"relaxation_and_ground_state": ["The learned potential PET-MAD, first guess at the structure, which DFT may not use (10 atoms): 12 s on 4 vCPUs (Intel Xeon).", "r²SCAN single point, 9 runs (10 atoms): from 9 s (320 k-points, light settings) to 34 s (336 k-points, spin-polarised, light settings) on 4 vCPUs (AMD EPYC), summing to 2.6 min.", "r²SCAN single point, 4 runs (20 atoms, spin-polarised, light settings): from 14 s (168 k-points) to 38 s (192 k-points) on 16 vCPUs (AMD EPYC), summing to 96 s.", "r²SCAN relaxation, 2 runs (10 atoms): 12 s (336 k-points, 6 steps) and 14 s (720 k-points, 5 steps) on 16 vCPUs (AMD EPYC).", "r²SCAN single point with band energies (10 atoms, 384 k-points, bands at 346 k-points): 9 s on 16 vCPUs (AMD EPYC).", "Together these used 46 vCPU-minutes."]}}